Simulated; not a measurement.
{"formula": "C6H7AuN4", "space_group": "P-1", "property": "electric field gradients and quadrupole couplings", "method": {"name": "r²SCAN+rVV10", "program": "dft", "known_error": "These runs use's own PAW data, which differ from the ground state's."}, "notes": ["The gradients are for atoms at rest. Vzz is the tensor's principal value of largest size. A coupling is the size of eQVzz/h, for the isotope's tabulated quadrupole moment Q (Stone, IAEA, INDC(NDS)-0833, 2021). A site's number counts its element's sites in the structure's order.", "Spin–orbit coupling is left out, which can move the gradients at and beside Au. In our tests it moved some heavy elements' by next to nothing, and Bi's in Bi₂Se₃ by over half.", "Our tests had no ²H, and no ¹⁴N in a molecule. Where water or a CH₃, NH₃ or NH₄ group turns, a measured coupling is an average, and can be far smaller.", "The remaining notes are on the crystal's structure and ground state.", "In a crystal of molecules, the gap in r²SCAN+rVV10 was typically 35 to 45% narrower than by G₀W₀ in our tests."], "structure": {"cell": {"a": 6.76, "b": 6.616, "c": 10.153, "alpha": 100.02, "beta": 95.42, "gamma": 115.97}, "sites": [["Au", "2i", 0.229, 0.0844, 0.4301], ["C", "2i", 0.0021, 0.9247, 0.2606], ["C", "2i", 0.1738, 0.6275, 0.6542], ["C", "2i", 0.1508, 0.6987, 0.9027], ["C", "2i", 0.2874, 0.7341, 0.0209], ["C", "2i", 0.4591, 0.695, 0.8517], ["C", "2i", 0.4734, 0.2572, 0.5915], ["N", "2i", 0.1271, 0.1652, 0.8414], ["N", "2i", 0.2615, 0.6752, 0.7988], ["N", "2i", 0.3768, 0.6346, 0.3172], ["N", "2i", 0.4773, 0.7308, 0.9862], ["H", "2i", -0.0139, 0.6855, 0.8826], ["H", "2i", -0.0076, 0.5233, 0.6369], ["H", "2i", 0.2154, 0.7896, 0.6237], ["H", "2i", 0.2478, 0.5331, 0.5965], ["H", "2i", 0.2653, 0.757, 0.1251], ["H", "2i", 0.3807, 0.2398, 0.9472], ["H", "2i", 0.4218, 0.3239, 0.2062]], "relaxed_in": "r²SCAN+rVV10", "starting_structure": "a measured one from the Crystallography Open Database"}, "values": {"sites": {"Au": {"Vzz_1e21_V_per_m2": -93.8, "asymmetry": 0.02, "Vzz_axis": "towards a neighbouring C", "isotope": "197Au", "quadrupole_coupling_size_MHz": 1240, "highest_NQR_line_MHz": 620}, "C1": {"Vzz_1e21_V_per_m2": -5.86, "asymmetry": 0.03}, "C2": {"Vzz_1e21_V_per_m2": 4.1, "asymmetry": 0.11}, "C3": {"Vzz_1e21_V_per_m2": -2.73, "asymmetry": 0.33}, "C4": {"Vzz_1e21_V_per_m2": -2.84, "asymmetry": 0.15}, "C5": {"Vzz_1e21_V_per_m2": -2.14, "asymmetry": 0.11}, "C6": {"Vzz_1e21_V_per_m2": -5.8, "asymmetry": 0.02}, "N1": {"Vzz_1e21_V_per_m2": -7.78, "asymmetry": 0.04, "isotope": "14N", "quadrupole_coupling_size_MHz": 3.85, "highest_NQR_line_MHz": 2.92}, "N2": {"Vzz_1e21_V_per_m2": -3.8, "asymmetry": 0.01, "isotope": "14N", "quadrupole_coupling_size_MHz": 1.88, "highest_NQR_line_MHz": 1.41}, "N3": {"Vzz_1e21_V_per_m2": -8.59, "asymmetry": 0.04, "isotope": "14N", "quadrupole_coupling_size_MHz": 4.24, "highest_NQR_line_MHz": 3.23}, "N4": {"Vzz_1e21_V_per_m2": 2.99, "asymmetry": 0.71, "isotope": "14N", "quadrupole_coupling_size_MHz": 1.48, "highest_NQR_line_MHz": 1.37}, "H1": {"Vzz_1e21_V_per_m2": 2.86, "asymmetry": 0.1, "isotope": "2H", "quadrupole_coupling_size_MHz": 0.198, "highest_NQR_line_MHz": 0.153}, "H2": {"Vzz_1e21_V_per_m2": 2.53, "asymmetry": 0.1, "isotope": "2H", "quadrupole_coupling_size_MHz": 0.175, "highest_NQR_line_MHz": 0.136}, "H3": {"Vzz_1e21_V_per_m2": 2.58, "asymmetry": 0.09, "isotope": "2H", "quadrupole_coupling_size_MHz": 0.179, "highest_NQR_line_MHz": 0.138}, "H4": {"Vzz_1e21_V_per_m2": 2.61, "asymmetry": 0.1, "isotope": "2H", "quadrupole_coupling_size_MHz": 0.181, "highest_NQR_line_MHz": 0.14}, "H5": {"Vzz_1e21_V_per_m2": 2.77, "asymmetry": 0.08, "isotope": "2H", "quadrupole_coupling_size_MHz": 0.191, "highest_NQR_line_MHz": 0.147}, "H6": {"Vzz_1e21_V_per_m2": 2.24, "asymmetry": 0.17, "isotope": "2H", "quadrupole_coupling_size_MHz": 0.155, "highest_NQR_line_MHz": 0.123}, "H7": {"Vzz_1e21_V_per_m2": 2.67, "asymmetry": 0.14, "isotope": "2H", "quadrupole_coupling_size_MHz": 0.185, "highest_NQR_line_MHz": 0.145}}}, "ground_state": {"method": "r²SCAN+rVV10", "program": "dft", "energy_above_hull_meV_per_atom": 246, "magnetic_order": "none"}, "notes_on_the_results": {"notes": ["By Löwdin's projections in the DFT code, Au's d orbitals hold 9.51 electrons, and dxy + dx²−y² − (dxz + dyz)/2 − dz² is +0.38, with z along the axis of Vzz. These counts move charge from anions to cations, so they compare only between sites with like neighbours, and to about 0.03 electron. A positive imbalance makes Vzz more positive, but uneven p orbitals, which aren't counted, often outweigh it.", "The gradient at Au is less sure than the known error says. Those of linear gold(I) were 11 to 38% too small, and those of square-planar gold(III) up to 1.9 mm/s off, most of all where the measured one is near zero.", "The remaining notes are on the crystal's structure and ground state.", "Its volume ends 9% smaller than in the measured structure from which it began. The calculation leaves out thermal and zero-point expansion."]}, "run_times": {"this_property": ["r²SCAN+rVV10 single point with electric field gradients (36 atoms, 120 k-points): 87 s on 4 vCPUs (Intel Xeon).", "r²SCAN+rVV10 single point (36 atoms, 120 k-points): 28 s on 16 vCPUs (AMD EPYC).", "Together these used 13 vCPU-minutes."]}}